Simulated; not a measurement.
{"formula": "SrTe2F10", "space_group": "C2/c", "property": "point defect", "of": {"defect": "F vacancy", "site": ["F", "8f", 0.0587, 0.251, 0.5502]}, "method": {"name": "r²SCAN+rVV10 supercell at one k-point, searched from several starting structures in PBEsol, corrected for its size, and set against HSE06's band edges", "program": "VASP 6.6.1, with our DFT code for the band edges and the permittivity, and pydefect 0.10.1 for the correction", "known_error": "Seven anion vacancies' levels were 0.6 eV from measured ones on average; formation energies were 0.5 eV off for Schottky and Frenkel pairs, nearly all in halides, and a like calculation of neutral oxygen vacancies was 0.8 eV off."}, "notes": ["The remaining notes are on the crystal's structure and ground state.", "The gap of a halide in r²SCAN+rVV10 is typically 25 to 35% too narrow, by our tests."], "caution": "Some of these results are doubtful; see the notes after them.", "values": {"host_band_gap_eV": 6.56, "stable_charges": [1], "further_charges_may_be_stable": true, "transition_levels": [], "formation_energy_with_fermi_level_at_valence_band_top_eV": {"+1": -2.36}, "formation_energy_with_fermi_level_in_mid_gap_eV": 0.92, "growth_for_these_energies": {"favours_the_defect": "most", "chemical_potentials_from_elements_at_0_K_eV": {"F": -2.9}, "in_equilibrium_with": ["elemental Te", "solid SrF₂ from the Materials Project"]}, "opposite_growth": {"chemical_potentials_from_elements_at_0_K_eV": {"F": -1.99}, "in_equilibrium_with": ["solid SrF₂ from the Materials Project", "solid TeF₆ from the Materials Project"], "adds_to_formation_energy_eV": 0.91}}, "structure": {"cell": {"a": 16.938, "b": 4.642, "c": 9.758, "beta": 110.91}, "sites": [["Sr", "4e", 0, 0.0509, 0.25], ["Te", "8f", 0.1578, 0.4648, 0.5598], ["F", "8f", 0.0587, 0.251, 0.5502], ["F", "8f", 0.0692, 0.4181, 0.8636], ["F", "8f", 0.1055, 0.2657, 0.1567], ["F", "8f", 0.1653, 0.1006, 0.4532], ["F", "8f", 0.2019, 0.2629, 0.7459]], "relaxed_in": "r²SCAN+rVV10", "starting_structure": "a calculated one from the Open Quantum Materials Database"}, "ground_state": {"method": "r²SCAN+rVV10", "program": "our DFT code", "energy_above_hull_meV_per_atom": 0, "magnetic_order": "none"}, "notes_on_the_results": {"notes": ["Charges from +1 to −1 were calculated, in a supercell of 78 atoms whose images lie 9.8 Å apart. There, at one mean-value k-point, away from Γ, VASP relaxed seven defect structures with PBEsol, and then, with r²SCAN+rVV10, the best at each charge that the defect held. A relaxation stops, often at its first step in the second functional, once it is predicted to gain under 4 meV more in the first or 8 meV in the second, and that gain is counted. One that runs out of steps may have up to 50 meV left. The size correction (after Kumagai and Oba) uses a static permittivity of 7.6 to 13.2 by axis. Of three sites it is on the one that is lowest at a charge of +1, by 0.03 and 0.17 eV in PBEsol. Its other charges were started only there, and on another site its levels may differ. Of the five sites that F has, only three were calculated.", "Aligned by the mean electrostatic potential, HSE06's valence-band top lies 0.64 eV below r²SCAN+rVV10's, and its conduction-band bottom 0.41 eV above r²SCAN+rVV10's, whose gap is 5.51 eV with the supercell's settings. These values leave out spin–orbit coupling, which narrows the ground state's gap by 0.10 eV. Unless it is said below, a deep level stays put while those edges move, so its depth changes by that edge's shift.", "At a charge of +1, its nearest Te (at first 1.92 Å away) moves about 0.35 Å outwards. At a charge of −1, its nearest Te (at first 1.92 Å away) moves about 0.45 Å inwards.", "The following capture's numbers are only for information, and aren't settled, since the energy of one of its two charges isn't. At a charge of −1 the defect can capture a hole from the valence-band top, which frees 3.84 eV. The atoms then move, by 7.2 amu^½ Å in mass-weighted distance, and give 1.38 eV to phonons, so the emission peaks at 2.46 eV. Of that relaxation, 0.54 eV is the correction for the cell's size, mostly for the ions' polarisation beyond it. The motion and its forces are only those within the cell. By the forces that set off that motion, the phonons' mean energy is 43 meV, and so the Huang–Rhys factor is 32. That makes the band 0.57 eV wide at half its height in the cold, and 0.69 eV at 300 K. The two states' parabolas cross 1.1 eV up, which is the classical barrier to capture without light. Any error in HSE06's gap passes into these energies. This capture is at the level (0/−1), 3.84 eV above the valence-band top and 2.72 eV below the conduction-band bottom. That isn't among the levels above, since the state at a charge of 0 misses being stable by 0.04 eV where it comes nearest. In that state, with one unpaired electron and 66% of the atoms' spin on one Te, its nearest Te (at first 1.92 Å away) moves about 0.1 Å inwards.", "At a charge of −1, but for the move of the conduction-band bottom to HSE06's, electrons are bound hardly more deeply than in the perfect crystal, if at all, and may lie on the host. So that charge isn't counted. Whether a charge more negative than +1 is stable isn't known, since that turns on an energy that this method can't give.", "These numbers aren't settled, and are only for information. With the Fermi level at the valence-band top, the formation energy came out at 1.57 eV at a charge of 0 and 5.41 eV at −1. Counted from the valence-band top, the runs put the level (+1/−1) at 3.88 eV.", "F₂ is taken as no richer than at 1000 K and 1 bar, and all else is at 0 K. With the Fermi level less than 2.36 eV above the valence-band top its energy is below zero, so it would form until it had pushed the Fermi level back.", "HSE06 often makes so wide a gap too narrow, by a few tenths of an eV or, in the widest, by over 2 eV, so levels may lie further from one edge or both than is given, and one just inside the true gap may be missed. The edges' error also passes into the formation energies of charged states, and of those with a shallow or localised carrier."]}, "run_times": {"this_property": ["Our DFT code, r²SCAN single point (26 atoms, 36 k-points): 19 s on 4 vCPUs (AMD EPYC).", "Our DFT code, r²SCAN single point (26 atoms, 108 k-points): 11 s on 16 vCPUs (AMD EPYC).", "Our DFT code, r²SCAN single point with band energies, 3 runs (26 atoms, 36 k-points): from 8 s (bands at 15 k-points) to 17 s (bands at 33 k-points) on 16 vCPUs (AMD EPYC), summing to 38 s.", "Our DFT code, HSE06 single point with band energies (26 atoms, 16 k-points, bands at 4 k-points): 89 s on 16 vCPUs (AMD EPYC).", "Our DFT code, r²SCAN single point with band energies (26 atoms, 60 k-points, bands at 4 k-points): 8 s on 16 vCPUs (AMD EPYC).", "Our DFT code, r²SCAN DFPT Γ-point phonons, permittivity and Born charges with their ground state (26 atoms, 36 k-points, further k-points of its own for the field's response): 61 s on 16 vCPUs (AMD EPYC).", "pydefect, finite-size charge corrections, 7 runs: 2 to 3 s each on 4 vCPUs (AMD EPYC), summing to 16 s.", "Its runs, timed or not, include those on the perfect crystal, and any on an element, but not those behind its hull of competing phases."]}}